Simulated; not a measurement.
{"formula": "AgInTeS", "space_group": "Cc", "property": "point defect", "of": {"defect": "Mg on In's site"}, "method": {"name": "r²SCAN+rVV10 supercell at one k-point, searched from several starting structures in PBEsol, corrected for its size, and set against HSE06's band edges", "program": "VASP 6.6.1, with our DFT code for the band edges and the permittivity, and pydefect 0.10.1 for the correction", "known_error": "Twenty-four acceptors' levels were 0.26 eV from measured ones on average, and mostly too deep; formation energies were 0.5 eV off for Schottky and Frenkel pairs, nearly all in halides, and a like calculation of neutral oxygen vacancies was 0.8 eV off."}, "notes": ["Charges from +1 to −1 were calculated, in a supercell of 48 atoms whose images lie 11.4 Å apart. There, at one mean-value k-point, away from Γ, VASP relaxed ten defect structures with PBEsol, and then, with r²SCAN+rVV10, the best at each charge that the defect held. A relaxation stops, often at its first step in the second functional, once it is predicted to gain under 4 meV more in the first or 8 meV in the second, and that gain is counted. One that runs out of steps may have up to 50 meV left. The size correction (after Kumagai and Oba) uses a static permittivity of 10.8 to 12.1 by axis.", "Only the nearest neighbours are listed, so longer bonds may be left out.", "The remaining notes are on the crystal's structure and ground state.", "r²SCAN+rVV10 puts Cu's and Ag's filled d levels too high, so such a compound's gap is typically 0.6 to 1.1 eV too narrow, and can close."], "caution": "Some of these results are doubtful; see the notes after them.", "values": {"host_band_gap_eV": 1.15, "stable_charges": [0, -1], "transition_levels": [{"charges": "0/-1", "above_valence_band_eV": 0.04, "below_conduction_band_eV": 1.11, "kind": "shallow acceptor"}], "formation_energy_with_fermi_level_at_valence_band_top_eV": {"0": 1.46, "-1": 1.5}, "formation_energy_with_fermi_level_in_mid_gap_eV": 0.93, "growth_for_these_energies": {"favours_the_defect": "most", "chemical_potentials_from_elements_at_0_K_eV": {"Mg": -2.92, "In": -1.18}, "in_equilibrium_with": ["the phases into which the crystal would decompose, in its place", "elemental Te", "solid Ag₂Te from the Materials Project", "solid AgIn₅S₈ from the Materials Project", "solid AgInTe₂ from the Materials Project", "solid MgIn₂S₄ from the Materials Project"]}}, "structure": {"cell": {"a": 8.691, "b": 8.729, "c": 7.32, "beta": 124.99}, "sites": [["Ag", "4a", 0, 0.1568, 0], ["In", "4a", 0.0345, 0.3861, 0.5001], ["Te", "4a", 0.1433, 0.1172, 0.7469], ["S", "4a", 0.1464, 0.3856, 0.2531]], "relaxed_in": "r²SCAN+rVV10", "starting_structure": "a calculated one from the Open Quantum Materials Database"}, "ground_state": {"method": "r²SCAN+rVV10", "program": "our DFT code", "energy_above_hull_meV_per_atom": 34, "magnetic_order": "none"}, "repeats": [{"of": "the study of a defect", "report": ["With r²SCAN+rVV10, our DFT code recomputed the charge states that are stable or nearly so, on VASP's structures, with its own PAW files and elemental energies. The conditions of growth, the permittivity and HSE06's shift of the band edges weren't recomputed. Our DFT code's orbitals weren't examined, so VASP's runs decide which states count, and which of them move with a band edge. VASP's values are in brackets. Counting from the valence-band top, it has (0/−1) shallow, about 0.041 eV from the valence-band top by a hydrogen-like model (shallow, about 0.04 eV from the valence-band top by a hydrogen-like model). The defect's formation energy in mid-gap is 0.96 eV (0.93 eV). A shallow level comes from our DFT code's own mass, but the search for a deeper state wasn't repeated.", "VASP finds no donor level, and the states that our DFT code repeated give none. A shallow level is a hydrogen-like estimate from our DFT code's own mass, and the search for a deeper state wasn't repeated."], "run_times": {"this_calculation": ["Our DFT code, r²SCAN+rVV10 single point, 3 runs (48 atoms, 1 k-point): from 33 s to 65 s (spin-polarised) on 4 vCPUs (Intel Xeon), summing to 2.2 min.", "pydefect, finite-size charge corrections: 3 s on 4 vCPUs (AMD EPYC).", "Our DFT code, r²SCAN+rVV10 single point with band energies, 2 runs (8 atoms, 80 k-points): 16 s (bands at 4 k-points) and 20 s (bands at 26 k-points) on 4 vCPUs (Intel Xeon).", "Together these used 11 vCPU-minutes."]}}], "notes_on_the_results": {"notes": ["Aligned by the mean electrostatic potential, HSE06's valence-band top lies 0.32 eV below r²SCAN+rVV10's, and its conduction-band bottom 0.19 eV above r²SCAN+rVV10's, whose gap is 0.64 eV with the supercell's settings. These values leave out spin–orbit coupling, which narrows the ground state's gap by 0.05 eV. Unless it is said below, a deep level stays put while those edges move, so its depth changes by that edge's shift.", "The level (0/−1) is shallow: no deeper state of its hole was found by a search that began in PBEsol, and a hydrogen-like model with a calculated band mass of 0.38 free-electron masses binds it by roughly 0.04 eV.", "At a charge of −1, it has 2 S at 2.41 Å and 2 Te at 2.78 Å, where In had 2 S at 2.50 Å and 2 Te at 2.78 Å.", "These energies put the crystal 34 meV per atom above its competing phases of other formulas, so it is taken as level with them, which narrows the chemical potentials' range or fixes them.", "With the Fermi level at the valence-band top, the formation energy is 3.29 eV at a charge of +1. By these runs that charge is never stable, and in a larger cell the defect may not keep it."]}, "run_times": {"this_property": ["Our DFT code, r²SCAN single point, 2 runs (8 atoms): 7 s (45 k-points) and 15 s (180 k-points) on 4 vCPUs (AMD EPYC).", "Our DFT code, r²SCAN single point with band energies (8 atoms, 5×5×5 k-mesh, bands at 171 k-points): 21 s on 16 vCPUs (AMD EPYC).", "Our DFT code, r²SCAN single point with band energies (8 atoms, 5×5×5 k-mesh, bands at 5 k-points): 23 s on 4 vCPUs (AMD EPYC).", "Our DFT code, HSE06 single point with band energies (8 atoms, 75 k-points, bands at 1 k-point): 2.2 min on 16 vCPUs (AMD EPYC).", "Our DFT code, HSE06 single point (8 atoms, 75 k-points): 1.8 min on 16 vCPUs (AMD EPYC).", "Our DFT code, r²SCAN single point with band energies (8 atoms, 80 k-points, bands at 4 k-points): 12 s on 4 vCPUs (AMD EPYC).", "Our DFT code, r²SCAN DFPT Γ-point phonons, permittivity and Born charges with their ground state (8 atoms, 180 k-points, further k-points of its own for the field's response): 2.6 min on 16 vCPUs (AMD EPYC).", "pydefect, finite-size charge corrections, 9 runs: 2 s each on 4 vCPUs, summing to 18 s.", "Its runs, timed or not, include those on the perfect crystal, and any on an element, but not those behind its hull of competing phases."]}}